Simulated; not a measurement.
{"fragment": "CO", "formula": "CO", "face": "CoSi₂(111)", "about": "Part of a network of reactions for the thermal atomic layer deposition of CoSi2 on itself. The slab was cut from the crystal at rev-vdW-DF2's lattice (a = 5.349 Å), and is 10.7 Å thick, with its lowest 50% of atoms held and Si outermost. In rev-vdW-DF2 it had the lowest surface energy of 18 endings of 9 low-index faces that aren't polar, each in its smallest cell, at chemical potentials midway between those of the film's equilibria with its two neighbouring solids. In rev-vdW-DF2's tests of this slab with Cl, CO and an adatom, a finer k-mesh than the energies' moved an energy of adsorption by up to 0.02 eV (1.6%), a wider cell (where the site was the same) by 0.01 eV (1.2%), and more held layers by 0.09 eV (7.5%), where the percentages are of those energies' mean size.", "method": "Plane-wave PAW DFT. rev-vdW-DF2 made the structures and vibrations, from starts that learned potentials proposed, and r²SCAN+rVV10, optB88-vdW and RPBE are single points on those structures. optB88-vdW is close kin to rev-vdW-DF2, so their agreement shows little, and RPBE has no dispersion, so it binds large fragments too weakly. A star marks what is adsorbed. Each fragment is alone in its cell on a clean face, where a film that grows is crowded and rough. Energies are electronic, with no zero-point energy unless they say so. The slab is Co36Si72, with its lowest 54 atoms held, in a cell of 1.12 nm² by 27.5 Å, with a dipole correction. Its k-mesh is 2×2 shifted for structures and 3×3 shifted for energies, which are extrapolated from a Gaussian smearing of 0.2 eV. Each energy had a search for lower electronic states. rev-vdW-DF2's also tested for a magnet, and the other methods have spin only where it found one. Free molecules and solids were relaxed in rev-vdW-DF2 too, in cells and meshes of their own, and each method has one cutoff for them and the slab. Atoms count as bonded within 1.22 times the sum of their covalent radii plus 0.1 Å, and hollows of different stacking aren't told apart. Wavenumbers are with the slab held still, so by the reduced mass the stretch of a bond to one of its atoms is too low, by up to about half where that atom is much the lighter.", "search": "The learned potential PET-MAD relaxed 40 starts, which were made by docking it at random sites. It then tried 16 changes to the lowest. Another learned potential relaxed 48 more starts. DFT relaxed 2 of the proposed structures.", "known_errors": ["Against 9 binding energies of H, O and small molecules on Ru, Rh and Ir, derived from measurements, the mean absolute error was 0.33 eV (29% of the mean size) in rev-vdW-DF2, 0.49 (43%) in r²SCAN+rVV10, 0.33 (29%) in optB88-vdW and 0.29 (25%) in RPBE. In rev-vdW-DF2, all of them were too strong. RPBE's error is mostly that of NH₃ and two alkanes, which it binds too weakly or not at all. In rev-vdW-DF2, 7 differences between them of over 0.2 eV (0.61 on average) were 25% off, and 100% had the right sign. So rev-vdW-DF2 missed our pass mark (0.2 eV and 25%, with differences under 50% off and 85% right in sign). Trends between faces are barely tested. No measured case had a halogen, a precursor or a large ligand, or was on Mo or a compound.", "A random 75 early fragments were searched again, about three times as hard and from another seed. In rev-vdW-DF2 that found a state over 0.1 eV lower (3% of a mean formation energy) in 6 of them, by at most 0.8 eV. The larger ones among them had had about 50 to 65 starts on PET-MAD, where later ones have 112."], "adsorption_energy_eV": {"reaction": "CO(g) → CO*", "rev-vdW-DF2": -1.53, "r²SCAN+rVV10": -1.75, "optB88-vdW": -1.45, "RPBE": -1.16, "range": "0.59 eV, 40% of their mean size (0.30 eV without RPBE)", "signs": "agree"}, "formation_energy_eV": {"reaction": "CH4(g) + H2O(g) → CO* + 3 H2(g)", "rev-vdW-DF2": 1.22, "r²SCAN+rVV10": 1.32, "optB88-vdW": 1.18, "RPBE": 1.56, "range": "0.38 eV, 29% of their mean size (0.14 eV without RPBE)", "signs": "agree"}, "desorption": {"about": "Whole, by detailed balance with an ideal gas, assuming that every collision sticks with no barrier, on 15 sites a nm². It may react sooner. The adsorbate's atoms vibrate harmonically on a rigid slab, with imaginary modes and those under 50 cm⁻¹ raised to that, which understates the entropy of what is loosely bound.", "°C": [200, 300, 400], "rev-vdW-DF2_zero_point_change_on_adsorbing_eV": 0.08, "free_energy_of_adsorption_at_10_Pa_eV": {"rev-vdW-DF2": [-0.35, -0.12, 0.12], "r²SCAN+rVV10": [-0.57, -0.33, -0.1], "optB88-vdW": [-0.27, -0.03, 0.2], "RPBE": [0.02, 0.25, 0.48]}, "log10_rate_constant_per_s": {"rev-vdW-DF2": [0.5, 3.1, 5.0], "r²SCAN+rVV10": [-1.9, 1.2, 3.3], "optB88-vdW": [1.3, 3.9, 5.6], "RPBE": [4.4, 6.4, 7.7], "range": [6.3, 5.2, 4.4], "range_without_RPBE": [3.2, 2.7, 2.3]}}, "in_rev-vdW-DF2": {"bonded": "C to 1 Co", "bonds_to_the_slab_Å": {"C1–Co(s)": [1.75]}, "own_bonds_Å": {"C1–O2": 1.16}, "bader_charge_e": -0.3, "bader_charges_e": {"C1": 0.8, "O2": -1.1}, "work_function_eV": {"clean": 5.15, "with_it": 5.25}, "d_band_centre_of_the_bonded_atoms_when_clean_eV": -1.26, "largest_move_of_a_slab_atom_Å": 0.32, "wavenumbers_cm-1": "76 77 429 430 443 1951", "poses_and_their_eV_above_it_on_the_structures_mesh": [["C to 1 Co", 0.0], ["C to 1 Si", 0.98]], "structure_Å": "C1 0.00 0.00 1.40; O2 0.00 0.00 2.56; Co(s) 0.00 -0.01 -0.36"}, "run_times": ["a search for a fragment's poses with the learned potential PET-MAD (110 atoms): 304 s on 16 vCPUs (AMD EPYC).", "relaxations with a learned potential, and not DFT (110 atoms): 8 s on one shared H100.", "rev-vdW-DF2 relaxation of a slab, 3 runs (108 to 110 atoms): 32 to 117 s each on 16 vCPUs (AMD EPYC).", "rev-vdW-DF2 single point on a slab, with a search for lower electronic states, 3 runs (108 to 110 atoms): 19 to 391 s each on 16 vCPUs (AMD EPYC).", "r²SCAN+rVV10 single point on a slab, with a search for lower electronic states, 2 runs (108 to 110 atoms): 115 to 274 s each on 16 vCPUs (AMD EPYC).", "optB88-vdW single point on a slab, with a search for lower electronic states, 2 runs (108 to 110 atoms): 45 to 84 s each on 16 vCPUs (AMD EPYC).", "RPBE single point on a slab, with a search for lower electronic states, 2 runs (108 to 110 atoms): 34 to 58 s each on 16 vCPUs (AMD EPYC).", "rev-vdW-DF2 force constants of an adsorbate by finite differences in the DFT code (110 atoms): 264 s on 16 vCPUs (AMD EPYC)."]}